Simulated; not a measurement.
{"formula": "Bi2Sn3Te2S4", "space_group": "R-3m", "property": "Seebeck coefficient against doping and temperature", "of": {"carriers": "electrons"}, "method": {"name": "Boltzmann equation at a constant relaxation time, on HSE06's bands with spin–orbit coupling, as our own script fitted them to its levels and r²SCAN's", "program": "The DFT code and BoltzTraP2 26.3.1", "known_error": "In our tests on five undoped semimetals at 300 K, it had the wrong sign in two, and missed the measured coefficients by 8 to 79 μV/K, while it gave another, Fe₂VAl, a false gap of about 1 eV. In later tests with the DFT code on ScAs and WSi₂, whose bands overlap by over 1 eV, it had the right signs, and missed their small coefficients by up to 7 μV/K. In our tests on 16 doped crystals with gaps under 1 eV in r²SCAN, it missed 66 measured coefficients by 20 μV/K in the median, and nine in ten by under 70. Our checks add no k-points between the lines that a note describes, so a value can occasionally be off by several times what they show, above all where many bands cross near an edge, as in a supercell."}, "notes": ["Each mass is that of one parabolic band with as many electrons and the same conductivity or Seebeck coefficient. Those are of the electrons alone, and count the undoped crystal's own among them.", "The values without an axis are for grains of all orientations side by side.", "While one sign of carrier conducts, the coefficient depends on how the relaxation time changes with energy, and not on its length. The second set of values has scattering in proportion to the density of states, which in doped crystals missed measurements by more, nearly always falling short, and sometimes had the wrong sign.", "Doping only moves the Fermi level in the static crystal's bands, which is crude at 10²¹ per cm³. Phonon drag and polarons are left out, and whether the crystal can be so doped or so heated isn't calculated.", "The remaining notes are on the crystal's structure and ground state.", "Without spin–orbit coupling, the gap in r²SCAN+rVV10 of a compound of Pb, Bi or Po can be far wider than the real one, as it is in PbTe and Bi₂Te₃."], "caution": "Some of these results are doubtful; see the notes after them.", "structure": {"cell": {"a": 4.175, "c": 60.435}, "sites": [["Bi", "6c", 0, 0, 0.4437], ["Sn", "3a", 0, 0, 0], ["Sn", "6c", 0, 0, 0.2792], ["Te", "6c", 0, 0, 0.193], ["S", "6c", 0, 0, 0.0806], ["S", "6c", 0, 0, 0.3603]], "relaxed_in": "r²SCAN+rVV10", "starting_structure": "a calculated one, made by putting other elements into a structure from the Materials Project or the Crystallography Open Database and relaxing it with the learned potential PET-OMat"}, "values": {"net_doping_per_cm3": [1e+18, 1e+19, 1e+20, 1e+21], "seebeck_coefficient_microvolt_per_K": {"300 K": [-163, -100, -37, null], "600 K": [-7, -113, -87, null], "900 K": [4, -42, -131, null]}, "seebeck_coefficient_with_scattering_by_density_of_states_microvolt_per_K": {"300 K": [-153, -35, 12, null], "600 K": [-113, -80, 0, null], "900 K": [-86, -79, -18, null]}, "seebeck_coefficient_by_axis_microvolt_per_K": {"a": {"300 K": [-187, -107, -36, null], "600 K": [-48, -135, -85, null], "900 K": [-26, -68, -128, null]}, "c": {"300 K": [-91, -65, -55, null], "600 K": [142, 8, -113, null], "900 K": [139, 97, -154, null]}}, "conductivity_over_relaxation_time_1e18_per_ohm_m_s": {"300 K": [0.24, 1.5, 8.9, null], "600 K": [1.2, 1.7, 8.5, null], "900 K": [3.0, 3.2, 7.9, null]}, "conductivity_over_relaxation_time_by_axis_1e18_per_ohm_m_s": {"a": {"300 K": [0.27, 1.9, 13, null], "600 K": [1.4, 2.1, 12, null], "900 K": [3.7, 4.0, 11, null]}, "c": {"300 K": [0.17, 0.78, 1.4, null], "600 K": [0.78, 0.79, 1.8, null], "900 K": [1.6, 1.5, 2.2, null]}}, "undoped_seebeck_coefficient_microvolt_per_K": {"300 K": -3, "600 K": 13, "900 K": 9}, "undoped_seebeck_coefficient_with_scattering_by_density_of_states_microvolt_per_K": {"300 K": -206, "600 K": -116, "900 K": -87}, "undoped_seebeck_coefficient_by_axis_microvolt_per_K": {"a": {"300 K": -62, "600 K": -30, "900 K": -20}, "c": {"300 K": 131, "600 K": 159, "900 K": 143}}, "undoped_conductivity_over_relaxation_time_1e18_per_ohm_m_s": {"300 K": 0.14, "600 K": 1.2, "900 K": 3.0}, "undoped_conductivity_over_relaxation_time_by_axis_1e18_per_ohm_m_s": {"a": {"300 K": 0.15, "600 K": 1.4, "900 K": 3.7}, "c": {"300 K": 0.13, "600 K": 0.8, "900 K": 1.6}}, "undoped_carriers_of_each_sign_per_cm3": {"300 K": 4.8e+17, "600 K": 5.5e+18, "900 K": 1.8e+19}, "fermi_level_above_the_conduction_band_bottom_eV": {"300 K": [0.01, 0.1, 0.32, null], "600 K": [0.03, 0.08, 0.3, null], "900 K": [0.07, 0.09, 0.26, null]}, "conductivity_mass_in_electron_masses": {"300 K": [0.15, 0.19, 0.32, null], "600 K": [0.2, 0.22, 0.33, null], "900 K": [0.28, 0.28, 0.36, null]}, "seebeck_mass_in_electron_masses": {"300 K": [0.13, 0.17, 0.27, null], "600 K": [0.19, 0.2, 0.33, null], "900 K": [0.27, 0.28, 0.4, null]}, "highest_power_factor_over_relaxation_time_1e10_W_per_m_K2_s": {"300 K": 4.4, "600 K": 16, "900 K": 28}, "doping_at_that_power_factor_per_cm3": {"300 K": 4e+20, "600 K": 4e+20, "900 K": 6e+20}, "seebeck_coefficient_at_that_power_factor_microvolt_per_K": {"300 K": -44, "600 K": -79, "900 K": -99}, "with_a_coefficient_of_at_least_100_microvolt_per_K": {"highest_power_factor_over_relaxation_time_1e10_W_per_m_K2_s": {"300 K": 1.5, "600 K": 5.5, "900 K": 27}, "doping_at_that_power_factor_per_cm3": {"300 K": 1e+19, "600 K": 5e+19, "900 K": 5e+20}, "seebeck_coefficient_at_that_power_factor_microvolt_per_K": {"300 K": -101, "600 K": -101, "900 K": -101}}, "gap_of_these_bands_eV": 0.12}, "ground_state": {"method": "r²SCAN+rVV10", "program": "dft", "energy_above_hull_meV_per_atom": 55, "magnetic_order": "none"}, "notes_on_the_results": {"notes": ["The bands are r²SCAN's, corrected by a fit to HSE06's own levels at 34 k-points. Near the edges the fit misses a point that is left out of it by about 6 meV, on average.", "The bands have a gap of 0.12 eV, against a gap of 0.03 eV in r²SCAN with spin–orbit coupling. A narrow gap or an overlap can change much with the method, and these results with it. HSE06 was made self-consistent on a thin k-mesh, which can widen a narrow gap by about 0.05 eV.", "The sums count the calculated bands' states within 1.2 eV of the band edges, with BoltzTraP2's limit on the Fermi function's argument (fd._FD_XMAX) set to 60. For the second set, our script finds the mean squared velocity at each energy in bins of 0.005 meV, on up to eight randomly shifted k-meshes.", "BoltzTraP2 interpolated the bands from 1,367 k-points that symmetry leaves distinct, and misses further points near the edges by about 1 meV. The crystal's lattice planes lie up to 20.1 Å apart, so each k-point near a band edge was put on a line of 16 across the zone, at right angles to those planes. As a check, the sums were repeated with lines of half as many, and with a Fourier series that is smoother from one line to the next, and on a coarser mesh of the interpolated bands, each time with other random shifts. That changes the given tables of Seebeck coefficients and conductivities by 1% or less, with a coefficient's size taken as at least 86 μV/K and at most 500.", "The undoped crystal's own electrons and holes change the coefficient by 10 μV/K or more up to 10¹⁸ per cm³ at 300 K, up to 10¹⁹ at 600 K and up to 10¹⁹ at 900 K, and the second set's often at heavier doping and lower temperature too. Those values, of which some even have their sign reversed, hang on the gap, and on giving electrons and holes the same relaxation time.", "The undoped values hang on the gap, and the coefficient above all on the assumption that electrons and holes have the same relaxation time. At 600 and 900 K the two sets disagree even in its sign, so the bands alone don't settle it.", "A null Seebeck coefficient at one doping is where the Fermi level would lie over 0.5 eV beyond the gap, which wasn't calculated.", "The highest power factor is sought among the dopings of 10¹⁷ to 10²¹ per cm³ that give the coefficient the carriers' own sign, and leave the Fermi level within 0.5 eV of the gap. At 300, 600 and 900 K it is still rising at one of those limits. At 300, 600 and 900 K its coefficient is under 100 μV/K in size, so the carriers' own conduction of heat would leave a poor thermoelectric."]}, "run_times": {"this_property": ["r²SCAN single point, 2 runs (11 atoms): 8 s (49 k-points) and 14 s (169 k-points) on 4 vCPUs (AMD EPYC).", "r²SCAN single point with band energies (11 atoms, 100 k-points, bands at 56 k-points): 8 s on 16 vCPUs (AMD EPYC).", "r²SCAN single point with band energies, 2 runs (11 atoms, 100 k-points): 9 s (bands at 3 k-points) and 11 s (bands at 24 k-points) on 4 vCPUs (AMD EPYC).", "r²SCAN+SOC single point with band energies, 17 runs (11 atoms, 100 k-points): from 8 s (bands at 3 k-points) to 71 s (bands at 108 k-points) on 16 vCPUs, summing to 9.8 min.", "Gaussian-process model of a hybrid's correction to the bands, 3 runs: 1 s each on 4 vCPUs (Intel Xeon), summing to 3 s.", "HSE06+SOC single point with band energies, 2 runs (11 atoms, 16 k-points, light settings): 2.2 min (bands at 12 k-points) and 3.7 min (bands at 18 k-points) on 16 vCPUs.", "BoltzTraP2, band interpolation and Boltzmann transport, 4 runs (11 atoms, 8 bands): from 38 s (691 irreducible k-points) to 73 s (1,367 irreducible k-points) on 4 vCPUs (AMD EPYC), summing to 3.9 min.", "Together these used 4.5 vCPU-hours."]}}